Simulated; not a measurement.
{"formula": "Ag5ScF8", "space_group": "I-4", "property": "band gap under pressure", "method": {"name": "r²SCAN, from cells of slightly less and more volume with the shape and atoms relaxed, at 0 K", "program": "dft", "known_error": "In our tests of r²SCAN on nine mostly stiff crystals without moments, the gap's dE/d ln V was on average 1.0 eV from the measured one and its dE/dP 7 meV per GPa, though a soft crystal's error per GPa can be many times that."}, "notes": ["The remaining notes are on the crystal's structure and ground state.", "r²SCAN puts Cu's and Ag's filled d levels too high, so such a compound's gap is typically 1 to 2 eV too narrow, and can close."], "caution": "Some of these results are doubtful; see the notes after them.", "structure": {"cell": {"a": 7.071, "c": 7.222}, "sites": [["Ag", "2a", 0, 0, 0], ["Ag", "8g", 0.094, 0.2521, 0.6671], ["Sc", "2c", 0, 0.5, 0.25], ["F", "8g", 0.0518, 0.329, 0.0016], ["F", "8g", 0.0709, 0.224, 0.3321]], "relaxed_in": "r²SCAN", "starting_structure": "a guess, made by putting other elements into another crystal's structure, and relaxing or resizing it with learned potentials"}, "values": {"gap_slope_with_pressure_meV_per_GPa": -4.2, "gap_slope_with_log_volume_eV": 0.34, "least_direct_gap_slope_with_log_volume_eV": 0.47, "hydrostatic_bulk_modulus_GPa": 81.4}, "ground_state": {"method": "r²SCAN", "program": "dft", "energy_above_hull_meV_per_atom": 16, "band_gap_eV": 1.11, "magnetic_order": "none"}, "notes_on_the_results": {"notes": ["With 2% less and more volume (steps of 0.02 in ln V), and the shape and atoms relaxed, the pressure changes by +1.74 and −1.51 GPa, which is a bulk modulus of 81.4 GPa. Each 1% of volume changes a by 0.42% and c by 0.16%.", "The r²SCAN gap changes by −6 meV when squeezed and by +7 meV when stretched, so dE/d ln V is 0.34 eV and dE/dP is −4.2 meV per GPa.", "The least direct gap changes by −9 meV when squeezed and by +10 meV when stretched, so its dE/d ln V is 0.47 eV and its dE/dP is −5.7 meV per GPa.", "A slope of under 1 eV in the volume is within the method's error, so even its sign is unsure.", "The remaining notes are on the crystal's structure and ground state.", "Learned potentials relaxed some other structures of this formula and put them higher, and DFT didn't calculate them, so one may still be lower."]}, "run_times": {"this_property": ["r²SCAN relaxation in a fixed cell, 7 runs (14 atoms, 6×6×6 k-mesh): from 9 s (3 steps) to 25 s (4 steps) on 16 vCPUs, summing to 2.0 min.", "r²SCAN single point with band energies, 3 runs (14 atoms, 4×4×4 k-mesh, bands at 27 k-points): 23 to 24 s each on 4 vCPUs (Intel Xeon), summing to 70 s.", "Together these used 36 vCPU-minutes."]}}